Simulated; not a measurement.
{"formula": "Hf3Ni4Sb2As2", "space_group": "I-42m", "property": "phonon spectrum", "method": {"name": "harmonic phonons by finite displacements in r²SCAN", "program": "The DFT code for the forces and phonopy 4.13 for the interpolation, with our own scripts for the force constants and sums", "known_error": "In our tests of r²SCAN on insulators without moments, the highest optical frequency at Γ, without any longitudinal shift, was typically 1.3% from the measured one (91 crystals) and the entropy at 298 K 1.2% (62), with nine in ten within about 6 and 4%, but one soft polar mode was 30% too low."}, "notes": ["The force constants are from frozen waves at 4 distinct wavevectors, on a superlattice that is at least 11 Å across.", "The LO–TO splitting is from Born charges and ε∞ found by perturbation theory with r²SCAN.", "The optical frequencies at Γ are without the shift of the longitudinal modes.", "The sums over the modes are given whether or not the crystal survives to each temperature, and leave out anharmonicity and thermal expansion.", "An instability between the calculated wavevectors could be missed, as could a weak one to a uniform strain.", "The Debye temperature is that of a Debye spectrum with the same mean frequency, and can lie far from the usual one, which rests on the sound waves.", "The dispersion's lines are in the reciprocal axes of the conventional cell, and run from Γ up to the wave that doubles the primitive cell. A point with * is interpolated, which is least sure for the lowest branches, and can make a real mode imaginary. At ζ = 0 the longitudinal modes have their shift for that direction.", "Wavevectors q are in the reciprocal axes of the conventional cell.", "The values leave out spin–orbit coupling."], "caution": "The crystal's structure or ground state is in some doubt; see the notes after the results.", "structure": {"cell": {"a": 5.969, "c": 11.409}, "sites": [["Hf", "2a", 0, 0, 0], ["Hf", "4d", 0, 0.5, 0.25], ["Ni", "8i", 0.2431, 0.2431, 0.1229], ["Sb", "4e", 0, 0, 0.2647], ["As", "4c", 0, 0.5, 0]], "relaxed_in": "r²SCAN", "starting_structure": "a calculated one from the Open Quantum Materials Database"}, "values": {"has_imaginary_modes": false, "highest_frequency_cm-1": 271, "optical_frequencies_at_gamma_cm-1": [100, 100, 104, 112, 112, 121, 128, 133, 133, 156, 156, 167, 167, 176, 182, 189, 189, 193, 205, 209, 215, 215, 218, 220, 220, 225, 250, 256, 260, 260], "highest_longitudinal_frequency_at_gamma_cm-1": 267, "frequencies_at_zone_boundary_cm-1": {"q = (0, 0, 1)": [59, 59, 86, 86, 99, 106, 106, 108, 109, 131, 131, 132, 146, 152, 152, 170, 180, 180, 183, 185, 185, 208, 215, 215, 215, 219, 219, 219, 229, 260, 260, 263, 263], "q = (1/2, 0, 1/2)": [64, 73, 81, 86, 105, 105, 120, 122, 123, 128, 132, 133, 149, 150, 163, 164, 173, 180, 180, 194, 197, 202, 206, 209, 212, 216, 221, 226, 228, 250, 251, 261, 271], "q = (1/2, 1/2, 0)": [85, 87, 87, 90, 99, 103, 110, 110, 134, 138, 143, 145, 150, 151, 161, 164, 173, 179, 184, 186, 196, 202, 207, 210, 211, 211, 218, 221, 229, 248, 258, 262, 262]}, "dispersion_cm-1": {"(ζ, 0, 0)": {"ζ = 0": [0, 0, 0, 100, 100, 104, 112, 113, 121, 128, 133, 133, 156, 156, 167, 168, 176, 182, 189, 189, 193, 205, 209, 215, 215, 218, 220, 225, 229, 250, 256, 260, 267], "ζ = 1/2*": [65, 68, 84, 88, 99, 104, 119, 121, 125, 130, 130, 141, 149, 155, 156, 166, 172, 180, 182, 188, 200, 204, 205, 209, 213, 216, 222, 225, 228, 251, 251, 261, 271], "ζ = 1": [59, 59, 86, 86, 99, 106, 106, 108, 109, 131, 131, 132, 146, 152, 152, 170, 180, 180, 183, 185, 185, 208, 215, 215, 215, 219, 219, 219, 229, 260, 260, 263, 263]}, "(ζ, ζ, 0)": {"ζ = 0": [0, 0, 0, 100, 100, 104, 112, 113, 121, 128, 133, 133, 156, 156, 167, 168, 176, 182, 189, 189, 193, 205, 209, 215, 215, 218, 220, 225, 229, 250, 256, 260, 267], "ζ = 1/4*": [50, 53, 84, 98, 101, 108, 109, 117, 117, 130, 134, 139, 148, 155, 164, 165, 176, 177, 188, 194, 201, 204, 205, 209, 212, 217, 217, 225, 227, 250, 254, 261, 267], "ζ = 1/2": [85, 87, 87, 90, 99, 103, 110, 110, 134, 138, 143, 145, 150, 151, 161, 164, 173, 179, 184, 186, 196, 202, 207, 210, 211, 211, 218, 221, 229, 248, 258, 262, 262]}, "(0, 0, ζ)": {"ζ = 0": [0, 0, 0, 100, 100, 104, 112, 112, 121, 128, 133, 133, 156, 156, 167, 167, 176, 182, 189, 189, 193, 205, 213, 215, 215, 220, 220, 222, 225, 256, 260, 260, 262], "ζ = 1/2*": [37, 37, 66, 98, 98, 107, 107, 110, 111, 127, 132, 132, 154, 154, 165, 174, 174, 174, 188, 188, 195, 202, 214, 215, 215, 219, 219, 220, 228, 259, 260, 260, 262], "ζ = 1": [59, 59, 86, 86, 99, 106, 106, 108, 109, 131, 131, 132, 146, 152, 152, 170, 180, 180, 183, 185, 185, 208, 215, 215, 215, 219, 219, 219, 229, 260, 260, 263, 263]}}, "density_of_states": {"bin_width_cm-1": 20, "percent_of_modes": [0, 0, 2, 4, 8, 11, 11, 7, 12, 9, 17, 8, 6, 6]}, "mean_frequency_cm-1": 169, "mean_frequency_by_element_cm-1": {"Hf": 133, "Ni": 201, "Sb": 159, "As": 167}, "debye_temperature_of_the_mean_frequency_K": 324, "widest_gap_cm-1": 19, "branch_groups": [{"branches": 29, "range_cm-1": [0, 229], "kinetic_energy_percent": {"Ni": 31, "Hf": 30, "As": 20, "Sb": 19}}, {"branches": 4, "range_cm-1": [248, 271], "kinetic_energy_percent": {"Ni": 78, "Sb": 13}}], "zero_point_energy_meV_per_atom": 31.4, "vibrational_free_energy_meV_per_atom": {"50 K": 31, "100 K": 28, "200 K": 10, "298 K": -19, "600 K": -150, "1000 K": -384}, "vibrational_entropy_J_per_K_mol_atoms": {"50 K": 2.7, "100 K": 10.2, "200 K": 23.5, "298 K": 32.6, "600 K": 49.5, "1000 K": 62.1}, "isochoric_heat_capacity_J_per_K_mol_atoms": {"50 K": 6.3, "100 K": 15.6, "200 K": 21.9, "298 K": 23.5, "600 K": 24.6, "1000 K": 24.8}, "isochoric_specific_heat_at_298_K_J_per_g_K": 0.222, "mean_on_site_force_constant_N_per_m": {"Hf": 212, "Ni": 149, "Sb": 202, "As": 132}, "rms_displacement_along_one_axis_at_298_K_Å": {"Hf": 0.063, "Ni": 0.072, "Sb": 0.064, "As": 0.073}, "rms_displacement_along_one_axis_at_0_K_Å": {"Hf": 0.029, "Ni": 0.04, "Sb": 0.032, "As": 0.039}, "rms_displacement_by_axis_at_298_K_Å": {"Hf": {"c": 0.065, "perpendicular to c": 0.062}, "Ni": {"c": 0.072, "perpendicular to c": 0.071}, "Sb": {"c": 0.071, "perpendicular to c": 0.06}, "As": {"c": 0.063, "perpendicular to c": 0.077}}}, "ground_state": {"method": "r²SCAN", "program": "dft", "energy_above_hull_meV_per_atom": 49, "magnetic_order": "none"}, "notes_on_the_results": {"notes": ["The zone's boundary is listed only where a wave doubles the cell. The softest mode there has 52% of its kinetic energy on Hf, 29% on Sb and 18% on Ni, and moves the atoms mostly perpendicular to c.", "The remaining notes are on the crystal's structure and ground state.", "Without spin–orbit coupling, a narrow gap in r²SCAN of a compound of Sb, Te, Hg or Tl can be too wide as well as too narrow."]}, "run_times": {"this_property": ["r²SCAN single point (11 atoms, 256 k-points): 62 s on 4 vCPUs (Intel Xeon).", "r²SCAN single point, 45 runs: from 15 s (11 atoms, 256 k-points) to 2.9 min (22 atoms, 128 k-points) on 16 vCPUs, summing to 60 min.", "r²SCAN DFPT permittivity and Born charges with their ground state (11 atoms, 147 k-points, further k-points of its own for the field's response): 1.8 min on 16 vCPUs (Intel Xeon).", "phonopy, phonon spectrum and thermal properties from given force constants (11 atoms): 2 s on 4 vCPUs (AMD EPYC).", "phonopy, phonon density of states from given force constants (11 atoms): 1 s on 4 vCPUs (AMD EPYC).", "phonopy, phonon dispersion from given force constants (11 atoms): 1 s on 4 vCPUs (AMD EPYC).", "Together these used 16 vCPU-hours."]}}